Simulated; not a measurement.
{"material": "amorphous Al₀.₉Sr₀.₁O₁.₄₅ on GaN", "family": "amorphous insulators on GaN and silicon carbide", "design": {"channel": "GaN", "host": "Al", "guest": "Sr", "share": 0.1, "nitrogen": 0}, "what": "one periodic stack of amorphous Al₀.₉Sr₀.₁O₁.₄₅ and GaN(0001), with two interfaces", "formula": "Al46Ga120Sr5H18N120O83", "method": "Quenched from the melt with the learned potential PET-MAD, and partly relaxed in r²SCAN with the channel's inner planes held. The barriers use this stack's line-up, HSE06 edges for the channel, and dielectric-dependent PBE0 edges for the vibrating glass. The channel is two mirrored halves, whose backs are capped with hydrogen and face each other across a gap.", "check_against_measurements": {"summary": "Barriers for holes were compared with 18 photoemission values from three groups, mostly of simple oxides on GaN. A change of insulator within one group's values was 0.63 eV off, against 1.03 eV for predicting no change, but among the metal oxides alone it was hardly better than predicting no change. Barriers for electrons failed the same check (1.6 eV off, no better than no change), and oxynitrides, the interface's own dipole and the other properties are unchecked.", "properties": {"barrier for holes": {"bar": "missed, with an error in a change of 0.63 eV, where 0.5 was allowed and predicting no change gives 1.03", "least_change_taken_as_resolved": "0.65 eV"}}, "failed": {"barrier for electrons": "an error in a change of 1.63 eV, against a bar of 0.50 and 1.60 for predicting no change"}}, "known_limit": "Against 12 measured cases on GaN and SiC, ten of this method's conduction edges were within about 0.8 eV, as often high as low. MgO's was about 3 eV too low, and that of an oxide of Al and Ti 1.5 eV too high. So a change in the barrier for electrons between insulators was no better than predicting none.", "caveats": ["By our own rule, a cell is partly crystallised if its cations' strongest Bragg peak is over half a perfect crystal's. Glassy ones have 0.15 to 0.4 of it, and some lie between.", "The hybrid's gaps of these glasses can miss those of real films by about 2 eV either way. Silica's is 9.9 eV against a measured 8.9 (Afanas'ev and Stesmans, 2000), and MgO's barriers on GaN are 2.3 eV for holes and 0.1 for electrons, against a measured 1.2 and 2.8 (Supardan and colleagues, 2019)."], "against_photoemission": "This very pair wasn't compared. In the check's Al₂O₃ on GaN, the insulator's conduction edge over the channel's valence edge is 0.13 eV above the median of 3 series of measurements (whose values span 0.8 eV), and the barrier for holes is within 0.1 eV of the median of 2 series of measurements (whose values span 0.8 eV). This design may miss by another amount.", "quench_ps": 13.8, "partly_crystallised": false, "strongest_bragg_peak_of_the_cations": 0.181, "barriers_ev": {"electrons": 2.646, "holes": 1.358}, "r2scan_gap_at_one_k_point_ev": 1.528, "largest_force_left_ev_angstrom": 0.085, "structure_from_learned_potential": {"lattice_angstrom": [[9.567, 5.524, 0.0], [-9.567, 5.524, 0.0], [0.0, 0.0, 47.113]], "sites_fractional": [["Ga", 0.0019, 0.4981, 0.5935], ["Ga", 0.1643, 0.8353, 0.5934], ["Ga", 0.9922, 0.9948, 0.5943], ["Ga", 0.1698, 0.3383, 0.5971], ["Ga", 0.336, 0.6679, 0.5967], ["Ga", 0.3328, 0.1716, 0.5944], ["Ga", 0.4988, 0.4995, 0.5983], ["Ga", 0.6653, 0.8408, 0.5965], ["Ga", 0.4942, 0.002, 0.594], ["Ga", 0.6665, 0.3314, 0.5975], ["Ga", 0.8318, 0.6649, 0.5925], ["Ga", 0.8364, 0.1658, 0.5969], ["N", 0.1679, 0.6684, 0.5825], ["N", 0.33, 0.0035, 0.5807], ["N", 0.1622, 0.1661, 0.5831], ["N", 0.3356, 0.502, 0.5822], ["N", 0.4983, 0.8367, 0.5814], ["N", 0.5036, 0.335, 0.5824], ["N", 0.6642, 0.6699, 0.5838], ["N", 0.8311, 0.0016, 0.5811], ["N", 0.6681, 0.1664, 0.5837], ["N", 0.8312, 0.4957, 0.5814], ["N", 0.9977, 0.8324, 0.58], ["N", 0.0001, 0.3311, 0.5815], ["Ga", 0.1676, 0.6669, 0.5405], ["Ga", 0.3332, 0.0008, 0.5397], ["Ga", 0.1659, 0.167, 0.5409], ["Ga", 0.3338, 0.5003, 0.541], ["Ga", 0.4998, 0.8334, 0.5405], ["Ga", 0.5014, 0.3343, 0.5409], ["Ga", 0.665, 0.667, 0.5412], ["Ga", 0.8325, 0.0002, 0.5402], ["Ga", 0.6677, 0.1672, 0.5411], ["Ga", 0.8326, 0.4985, 0.5401], ["Ga", 0.9999, 0.8336, 0.5394], ["Ga", 0.0001, 0.3321, 0.5404], ["N", 0.0, 0.5, 0.5268], ["N", 0.1667, 0.8333, 0.5268], ["N", 0.0, 0.0, 0.5268], ["N", 0.1667, 0.3333, 0.5268], ["N", 0.3333, 0.6667, 0.5268], ["N", 0.3333, 0.1667, 0.5268], ["N", 0.5, 0.5, 0.5268], ["N", 0.6667, 0.8333, 0.5268], ["N", 0.5, 0.0, 0.5268], ["N", 0.6667, 0.3333, 0.5268], ["N", 0.8333, 0.6667, 0.5268], ["N", 0.8333, 0.1667, 0.5268], ["Ga", 0.0, 0.5, 0.4853], ["Ga", 0.1667, 0.8333, 0.4853], ["Ga", 0.0, 0.0, 0.4853], ["Ga", 0.1667, 0.3333, 0.4853], ["Ga", 0.3333, 0.6667, 0.4853], ["Ga", 0.3333, 0.1667, 0.4853], ["Ga", 0.5, 0.5, 0.4853], ["Ga", 0.6667, 0.8333, 0.4853], ["Ga", 0.5, 0.0, 0.4853], ["Ga", 0.6667, 0.3333, 0.4853], ["Ga", 0.8333, 0.6667, 0.4853], ["Ga", 0.8333, 0.1667, 0.4853], ["N", 0.1667, 0.6667, 0.4717], ["N", 0.3333, 1.0, 0.4717], ["N", 0.1667, 0.1667, 0.4717], ["N", 0.3333, 0.5, 0.4717], ["N", 0.5, 0.8333, 0.4717], ["N", 0.5, 0.3333, 0.4717], ["N", 0.6667, 0.6667, 0.4717], ["N", 0.8333, 1.0, 0.4717], ["N", 0.6667, 0.1667, 0.4717], ["N", 0.8333, 0.5, 0.4717], ["N", 0.0, 0.8333, 0.4717], ["N", 1.0, 0.3333, 0.4717], ["Ga", 0.1667, 0.6667, 0.4302], ["Ga", 0.3333, 1.0, 0.4302], ["Ga", 0.1667, 0.1667, 0.4302], ["Ga", 0.3333, 0.5, 0.4302], ["Ga", 0.5, 0.8333, 0.4302], ["Ga", 0.5, 0.3333, 0.4302], ["Ga", 0.6667, 0.6667, 0.4302], ["Ga", 0.8333, 1.0, 0.4302], ["Ga", 0.6667, 0.1667, 0.4302], ["Ga", 0.8333, 0.5, 0.4302], ["Ga", 0.0, 0.8333, 0.4302], ["Ga", 1.0, 0.3333, 0.4302], ["N", 0.0, 0.5, 0.4166], ["N", 0.1667, 0.8333, 0.4166], ["N", 0.0, 0.0, 0.4166], ["N", 0.1667, 0.3333, 0.4166], ["N", 0.3333, 0.6667, 0.4166], ["N", 0.3333, 0.1667, 0.4166], ["N", 0.5, 0.5, 0.4166], ["N", 0.6667, 0.8333, 0.4166], ["N", 0.5, 0.0, 0.4166], ["N", 0.6667, 0.3333, 0.4166], ["N", 0.8333, 0.6667, 0.4166], ["N", 0.8333, 0.1667, 0.4166], ["Ga", 0.0, 0.5, 0.375], ["Ga", 0.1667, 0.8333, 0.375], ["Ga", 0.0, 0.0, 0.375], ["Ga", 0.1667, 0.3333, 0.375], ["Ga", 0.3333, 0.6667, 0.375], ["Ga", 0.3333, 0.1667, 0.375], ["Ga", 0.5, 0.5, 0.375], ["Ga", 0.6667, 0.8333, 0.375], ["Ga", 0.5, 0.0, 0.375], ["Ga", 0.6667, 0.3333, 0.375], ["Ga", 0.8333, 0.6667, 0.375], ["Ga", 0.8333, 0.1667, 0.375], ["N", 0.1667, 0.6667, 0.3614], ["N", 0.3333, 1.0, 0.3614], ["N", 0.1667, 0.1667, 0.3614], ["N", 0.3333, 0.5, 0.3614], ["N", 0.5, 0.8333, 0.3614], ["N", 0.5, 0.3333, 0.3614], ["N", 0.6667, 0.6667, 0.3614], ["N", 0.8333, 1.0, 0.3614], ["N", 0.6667, 0.1667, 0.3614], ["N", 0.8333, 0.5, 0.3614], ["N", 0.0, 0.8333, 0.3614], ["N", 1.0, 0.3333, 0.3614], ["H", 0.3333, 1.0, 0.3398], ["H", 0.1667, 0.1667, 0.3398], ["H", 0.3333, 0.5, 0.3398], ["H", 0.5, 0.8333, 0.3398], ["H", 0.6667, 0.6667, 0.3398], ["H", 0.6667, 0.1667, 0.3398], ["H", 0.8333, 0.5, 0.3398], ["H", 0.0, 0.8333, 0.3398], ["H", 1.0, 0.3333, 0.3398], ["Ga", 0.0034, 0.5035, 0.9998], ["Ga", 0.1764, 0.8354, 0.9975], ["Ga", 0.0076, 0.0003, 0.0], ["Ga", 0.1739, 0.333, 0.0002], ["Ga", 0.3357, 0.6678, 0.9986], ["Ga", 0.3484, 0.1712, 0.002], ["Ga", 0.5046, 0.4996, 0.0016], ["Ga", 0.6728, 0.8356, 0.0071], ["Ga", 0.5094, 0.0056, 0.0015], ["Ga", 0.6782, 0.3384, 0.9997], ["Ga", 0.8346, 0.662, 0.9981], ["Ga", 0.8435, 0.1701, 0.9999], ["N", 0.1726, 0.6711, 0.0132], ["N", 0.339, 0.9998, 0.0139], ["N", 0.1756, 0.167, 0.0137], ["N", 0.3369, 0.503, 0.0132], ["N", 0.5044, 0.8349, 0.0133], ["N", 0.512, 0.3377, 0.0152], ["N", 0.6715, 0.6684, 0.0139], ["N", 0.8413, 0.9995, 0.0146], ["N", 0.6761, 0.1695, 0.0137], ["N", 0.8375, 0.502, 0.0146], ["N", 0.0052, 0.8306, 0.0112], ["N", 0.0097, 0.3382, 0.0136], ["Ga", 0.1669, 0.6674, 0.0545], ["Ga", 0.3329, 0.9992, 0.0553], ["Ga", 0.1679, 0.1671, 0.0552], ["Ga", 0.3331, 0.5005, 0.0549], ["Ga", 0.4986, 0.833, 0.0558], ["Ga", 0.5021, 0.3338, 0.0559], ["Ga", 0.6677, 0.6653, 0.0559], ["Ga", 0.8359, 0.0017, 0.0561], ["Ga", 0.6683, 0.1679, 0.0551], ["Ga", 0.8337, 0.4999, 0.0552], ["Ga", 0.0008, 0.8322, 0.054], ["Ga", 0.0017, 0.3348, 0.0548], ["N", 0.0, 0.5, 0.0687], ["N", 0.1667, 0.8333, 0.0687], ["N", 0.0, 0.0, 0.0687], ["N", 0.1667, 0.3333, 0.0687], ["N", 0.3333, 0.6667, 0.0687], ["N", 0.3333, 0.1667, 0.0687], ["N", 0.5, 0.5, 0.0687], ["N", 0.6667, 0.8333, 0.0687], ["N", 0.5, 0.0, 0.0687], ["N", 0.6667, 0.3333, 0.0687], ["N", 0.8333, 0.6667, 0.0687], ["N", 0.8333, 0.1667, 0.0687], ["Ga", 0.0, 0.5, 0.1103], ["Ga", 0.1667, 0.8333, 0.1103], ["Ga", 0.0, 0.0, 0.1103], ["Ga", 0.1667, 0.3333, 0.1103], ["Ga", 0.3333, 0.6667, 0.1103], ["Ga", 0.3333, 0.1667, 0.1103], ["Ga", 0.5, 0.5, 0.1103], ["Ga", 0.6667, 0.8333, 0.1103], ["Ga", 0.5, 0.0, 0.1103], ["Ga", 0.6667, 0.3333, 0.1103], ["Ga", 0.8333, 0.6667, 0.1103], ["Ga", 0.8333, 0.1667, 0.1103], ["N", 0.1667, 0.6667, 0.1238], ["N", 0.3333, 1.0, 0.1238], ["N", 0.1667, 0.1667, 0.1238], ["N", 0.3333, 0.5, 0.1238], ["N", 0.5, 0.8333, 0.1238], ["N", 0.5, 0.3333, 0.1238], ["N", 0.6667, 0.6667, 0.1238], ["N", 0.8333, 1.0, 0.1238], ["N", 0.6667, 0.1667, 0.1238], ["N", 0.8333, 0.5, 0.1238], ["N", 0.0, 0.8333, 0.1238], ["N", 1.0, 0.3333, 0.1238], ["Ga", 0.1667, 0.6667, 0.1654], ["Ga", 0.3333, 1.0, 0.1654], ["Ga", 0.1667, 0.1667, 0.1654], ["Ga", 0.3333, 0.5, 0.1654], ["Ga", 0.5, 0.8333, 0.1654], ["Ga", 0.5, 0.3333, 0.1654], ["Ga", 0.6667, 0.6667, 0.1654], ["Ga", 0.8333, 1.0, 0.1654], ["Ga", 0.6667, 0.1667, 0.1654], ["Ga", 0.8333, 0.5, 0.1654], ["Ga", 0.0, 0.8333, 0.1654], ["Ga", 1.0, 0.3333, 0.1654], ["N", 0.0, 0.5, 0.179], ["N", 0.1667, 0.8333, 0.179], ["N", 0.0, 0.0, 0.179], ["N", 0.1667, 0.3333, 0.179], ["N", 0.3333, 0.6667, 0.179], ["N", 0.3333, 0.1667, 0.179], ["N", 0.5, 0.5, 0.179], ["N", 0.6667, 0.8333, 0.179], ["N", 0.5, 0.0, 0.179], ["N", 0.6667, 0.3333, 0.179], ["N", 0.8333, 0.6667, 0.179], ["N", 0.8333, 0.1667, 0.179], ["Ga", 0.0, 0.5, 0.2205], ["Ga", 0.1667, 0.8333, 0.2205], ["Ga", 0.0, 0.0, 0.2205], ["Ga", 0.1667, 0.3333, 0.2205], ["Ga", 0.3333, 0.6667, 0.2205], ["Ga", 0.3333, 0.1667, 0.2205], ["Ga", 0.5, 0.5, 0.2205], ["Ga", 0.6667, 0.8333, 0.2205], ["Ga", 0.5, 0.0, 0.2205], ["Ga", 0.6667, 0.3333, 0.2205], ["Ga", 0.8333, 0.6667, 0.2205], ["Ga", 0.8333, 0.1667, 0.2205], ["N", 0.1667, 0.6667, 0.2341], ["N", 0.3333, 1.0, 0.2341], ["N", 0.1667, 0.1667, 0.2341], ["N", 0.3333, 0.5, 0.2341], ["N", 0.5, 0.8333, 0.2341], ["N", 0.5, 0.3333, 0.2341], ["N", 0.6667, 0.6667, 0.2341], ["N", 0.8333, 1.0, 0.2341], ["N", 0.6667, 0.1667, 0.2341], ["N", 0.8333, 0.5, 0.2341], ["N", 0.0, 0.8333, 0.2341], ["N", 1.0, 0.3333, 0.2341], ["H", 0.3333, 1.0, 0.2557], ["H", 0.1667, 0.1667, 0.2557], ["H", 0.3333, 0.5, 0.2557], ["H", 0.5, 0.8333, 0.2557], ["H", 0.6667, 0.6667, 0.2557], ["H", 0.6667, 0.1667, 0.2557], ["H", 0.8333, 0.5, 0.2557], ["H", 0.0, 0.8333, 0.2557], ["H", 1.0, 0.3333, 0.2557], ["Al", 0.5391, 0.1803, 0.9467], ["O", 0.4625, 0.8719, 0.6828], ["O", 0.7887, 0.6077, 0.8197], ["O", 0.8774, 0.1516, 0.9641], ["Al", 0.9896, 0.1761, 0.7606], ["Al", 0.6245, 0.5785, 0.9374], ["Al", 0.5125, 0.0113, 0.8881], ["O", 0.4891, 0.4719, 0.636], ["O", 0.0663, 0.8966, 0.8545], ["Al", 0.4085, 0.3237, 0.6568], ["O", 0.9902, 0.4738, 0.6331], ["O", 0.235, 0.8591, 0.8195], ["O", 0.0567, 0.9976, 0.7278], ["O", 0.6234, 0.9125, 0.8052], ["O", 0.1629, 0.413, 0.827], ["Sr", 0.4592, 0.0566, 0.717], ["O", 0.7952, 0.4509, 0.8605], ["Al", 0.3928, 0.4082, 0.8794], ["Al", 0.8393, 0.0009, 0.6541], ["Al", 0.2054, 0.3074, 0.8001], ["O", 0.1886, 0.307, 0.9599], ["O", 0.7029, 0.6288, 0.7707], ["O", 0.5141, 0.2853, 0.682], ["O", 0.2192, 0.8775, 0.9568], ["O", 0.3069, 0.9549, 0.8797], ["O", 0.3855, 0.4459, 0.7935], ["O", 0.5982, 0.7981, 0.8645], ["O", 0.5058, 0.015, 0.9616], ["O", 0.7036, 0.3464, 0.637], ["Al", 0.1287, 0.957, 0.9386], ["O", 0.7069, 0.035, 0.8956], ["O", 0.3396, 0.1711, 0.6342], ["O", 0.9246, 0.9268, 0.6311], ["O", 0.1541, 0.6385, 0.7783], ["Al", 0.338, 0.1197, 0.8936], ["O", 0.1698, 0.3626, 0.6352], ["O", 0.932, 0.4258, 0.7413], ["O", 0.751, 0.8426, 0.7352], ["O", 0.0457, 0.325, 0.7827], ["Sr", 0.1546, 0.488, 0.9268], ["Al", 0.9511, 0.8664, 0.8834], ["O", 0.0107, 0.2202, 0.9131], ["O", 0.2603, 0.9711, 0.7668], ["O", 0.9409, 0.0172, 0.8726], ["O", 0.579, 0.9499, 0.7366], ["Al", 0.1661, 0.8035, 0.7843], ["O", 0.8229, 0.4917, 0.6817], ["O", 0.0343, 0.0158, 0.9607], ["O", 0.124, 0.6266, 0.8615], ["O", 0.524, 0.0014, 0.8512], ["Al", 0.8518, 0.7377, 0.7937], ["O", 0.4056, 0.2044, 0.9638], ["O", 0.744, 0.9523, 0.6871], ["O", 0.9137, 0.1336, 0.8284], ["Al", 0.0128, 0.3346, 0.6495], ["O", 0.4898, 0.4811, 0.9635], ["O", 0.334, 0.3553, 0.6868], ["O", 0.7877, 0.6165, 0.9609], ["O", 0.503, 0.1429, 0.9099], ["O", 0.3319, 0.6958, 0.9602], ["Al", 0.3103, 0.0083, 0.648], ["O", 0.5654, 0.5095, 0.8658], ["Sr", 0.3836, 0.1218, 0.8209], ["Al", 0.8608, 0.5071, 0.6461], ["O", 0.1541, 0.8725, 0.6322], ["Al", 0.3466, 0.3098, 0.9449], ["Al", 0.885, 0.9969, 0.7124], ["Al", 0.2431, 0.5618, 0.849], ["O", 0.9008, 0.409, 0.8091], ["Al", 0.9824, 0.817, 0.6466], ["O", 0.9297, 0.169, 0.7262], ["O", 0.2417, 0.1242, 0.9229], ["O", 0.3677, 0.6994, 0.6345], ["Al", 0.7201, 0.5296, 0.8813], ["Al", 0.4478, 0.3471, 0.7119], ["O", 0.589, 0.4961, 0.726], ["Al", 0.6831, 0.3209, 0.6765], ["Al", 0.0966, 0.9802, 0.6923], ["O", 0.9913, 0.0492, 0.6793], ["O", 0.662, 0.8984, 0.634], ["O", 0.5838, 0.6466, 0.8177], ["Al", 0.9772, 0.314, 0.826], ["O", 0.7979, 0.7136, 0.8738], ["O", 0.6945, 0.3244, 0.9597], ["O", 0.9845, 0.8032, 0.6829], ["Al", 0.0163, 0.4704, 0.7744], ["Al", 0.6116, 0.8447, 0.9023], ["O", 0.3658, 0.2055, 0.7347], ["O", 0.3606, 0.2406, 0.8683], ["Al", 0.0169, 0.161, 0.9465], ["Al", 0.7706, 0.4433, 0.8226], ["Al", 0.182, 0.8272, 0.8544], ["O", 0.422, 0.4128, 0.9157], ["O", 0.8787, 0.1669, 0.6365], ["Al", 0.5807, 0.8572, 0.7055], ["O", 0.506, 0.6767, 0.7096], ["Al", 0.5919, 0.5081, 0.7982], ["Al", 0.2085, 0.0827, 0.7506], ["O", 0.4528, 0.9914, 0.6335], ["O", 0.9413, 0.3138, 0.8648], ["Al", 0.3729, 0.8557, 0.9451], ["O", 0.9874, 0.5164, 0.9623], ["O", 0.0169, 0.8449, 0.9141], ["O", 0.7027, 0.4955, 0.917], ["O", 0.9424, 0.4965, 0.9105], ["Al", 0.4386, 0.6298, 0.7978], ["O", 0.4557, 0.8602, 0.9116], ["O", 0.2637, 0.0137, 0.6829], ["O", 0.7222, 0.225, 0.6998], ["Al", 0.5996, 0.6532, 0.7381], ["Al", 0.8033, 0.994, 0.8082], ["Al", 0.898, 0.3056, 0.7124], ["O", 0.9926, 0.7571, 0.7753], ["Al", 0.8406, 0.4961, 0.9412], ["Al", 0.5242, 0.8585, 0.8367], ["O", 0.1762, 0.1631, 0.8226], ["Al", 0.8922, 0.1454, 0.8849], ["O", 0.829, 0.0387, 0.7731], ["O", 0.0234, 0.377, 0.6849], ["Sr", 0.8692, 0.6219, 0.7258], ["Al", 0.4935, 0.8638, 0.6473], ["Al", 0.0253, 0.0265, 0.8377], ["O", 0.1491, 0.1836, 0.7693], ["Sr", 0.3053, 0.5487, 0.6773], ["Al", 0.9543, 0.4755, 0.8751], ["O", 0.6366, 0.7331, 0.9239], ["O", 0.5979, 0.3562, 0.8088], ["O", 0.8729, 0.6555, 0.6307], ["O", 0.3019, 0.5033, 0.8771], ["O", 0.3748, 0.6932, 0.8264], ["O", 0.5204, 0.7122, 0.7663], ["Al", 0.6533, 0.6812, 0.8516], ["O", 0.8807, 0.8905, 0.8148], ["Al", 0.654, 0.8966, 0.7618]]}, "structure_after_r2scan": {"lattice_angstrom": [[9.567, 5.524, 0.0], [-9.567, 5.524, 0.0], [0.0, 0.0, 47.113]], "sites_fractional": [["Ga", 0.9991, 0.4965, 0.5938], ["Ga", 0.1622, 0.8341, 0.5934], ["Ga", 0.9897, 0.9931, 0.5944], ["Ga", 0.1667, 0.3367, 0.5972], ["Ga", 0.3337, 0.6663, 0.5966], ["Ga", 0.3306, 0.17, 0.5944], ["Ga", 0.4958, 0.4974, 0.5983], ["Ga", 0.6629, 0.839, 0.5963], ["Ga", 0.4921, 0.0005, 0.5941], ["Ga", 0.6641, 0.3301, 0.5974], ["Ga", 0.8298, 0.6633, 0.5925], ["Ga", 0.8338, 0.164, 0.5968], ["N", 0.1653, 0.6669, 0.5826], ["N", 0.328, 0.0022, 0.5807], ["N", 0.1599, 0.1647, 0.5831], ["N", 0.3329, 0.5003, 0.5822], ["N", 0.4963, 0.8355, 0.5813], ["N", 0.5012, 0.3334, 0.5823], ["N", 0.6622, 0.6682, 0.5838], ["N", 0.829, 0.0001, 0.5809], ["N", 0.6658, 0.165, 0.5836], ["N", 0.8292, 0.4945, 0.5813], ["N", 0.9956, 0.8311, 0.58], ["N", 0.9974, 0.3299, 0.5815], ["Ga", 0.1673, 0.6667, 0.5407], ["Ga", 0.333, 0.0007, 0.5398], ["Ga", 0.1655, 0.1669, 0.5411], ["Ga", 0.3334, 0.5, 0.5411], ["Ga", 0.4995, 0.8333, 0.5405], ["Ga", 0.5011, 0.3341, 0.541], ["Ga", 0.6647, 0.6668, 0.5413], ["Ga", 0.8323, 0.0002, 0.5402], ["Ga", 0.6674, 0.167, 0.5413], ["Ga", 0.8324, 0.4984, 0.5402], ["Ga", 0.9997, 0.8335, 0.5394], ["Ga", 0.9999, 0.3321, 0.5406], ["N", 0.0, 0.5, 0.5268], ["N", 0.1667, 0.8333, 0.5268], ["N", 0.0, 0.0, 0.5268], ["N", 0.1667, 0.3333, 0.5268], ["N", 0.3333, 0.6667, 0.5268], ["N", 0.3333, 0.1667, 0.5268], ["N", 0.5, 0.5, 0.5268], ["N", 0.6667, 0.8333, 0.5268], ["N", 0.5, 0.0, 0.5268], ["N", 0.6667, 0.3333, 0.5268], ["N", 0.8333, 0.6667, 0.5268], ["N", 0.8333, 0.1667, 0.5268], ["Ga", 0.0, 0.5, 0.4853], ["Ga", 0.1667, 0.8333, 0.4853], ["Ga", 0.0, 0.0, 0.4853], ["Ga", 0.1667, 0.3333, 0.4853], ["Ga", 0.3333, 0.6667, 0.4853], ["Ga", 0.3333, 0.1667, 0.4853], ["Ga", 0.5, 0.5, 0.4853], ["Ga", 0.6667, 0.8333, 0.4853], ["Ga", 0.5, 0.0, 0.4853], ["Ga", 0.6667, 0.3333, 0.4853], ["Ga", 0.8333, 0.6667, 0.4853], ["Ga", 0.8333, 0.1667, 0.4853], ["N", 0.1667, 0.6667, 0.4717], ["N", 0.3333, 1.0, 0.4717], ["N", 0.1667, 0.1667, 0.4717], ["N", 0.3333, 0.5, 0.4717], ["N", 0.5, 0.8333, 0.4717], ["N", 0.5, 0.3333, 0.4717], ["N", 0.6667, 0.6667, 0.4717], ["N", 0.8333, 1.0, 0.4717], ["N", 0.6667, 0.1667, 0.4717], ["N", 0.8333, 0.5, 0.4717], ["N", 0.0, 0.8333, 0.4717], ["N", 1.0, 0.3333, 0.4717], ["Ga", 0.1667, 0.6667, 0.4302], ["Ga", 0.3333, 1.0, 0.4302], ["Ga", 0.1667, 0.1667, 0.4302], ["Ga", 0.3333, 0.5, 0.4302], ["Ga", 0.5, 0.8333, 0.4302], ["Ga", 0.5, 0.3333, 0.4302], ["Ga", 0.6667, 0.6667, 0.4302], ["Ga", 0.8333, 1.0, 0.4302], ["Ga", 0.6667, 0.1667, 0.4302], ["Ga", 0.8333, 0.5, 0.4302], ["Ga", 0.0, 0.8333, 0.4302], ["Ga", 1.0, 0.3333, 0.4302], ["N", 0.0, 0.5, 0.4166], ["N", 0.1667, 0.8333, 0.4166], ["N", 0.0, 0.0, 0.4166], ["N", 0.1667, 0.3333, 0.4166], ["N", 0.3333, 0.6667, 0.4166], ["N", 0.3333, 0.1667, 0.4166], ["N", 0.5, 0.5, 0.4166], ["N", 0.6667, 0.8333, 0.4166], ["N", 0.5, 0.0, 0.4166], ["N", 0.6667, 0.3333, 0.4166], ["N", 0.8333, 0.6667, 0.4166], ["N", 0.8333, 0.1667, 0.4166], ["Ga", 0.0, 0.5, 0.375], ["Ga", 0.1667, 0.8333, 0.375], ["Ga", 0.0, 0.0, 0.375], ["Ga", 0.1667, 0.3333, 0.375], ["Ga", 0.3333, 0.6667, 0.375], ["Ga", 0.3333, 0.1667, 0.375], ["Ga", 0.5, 0.5, 0.375], ["Ga", 0.6667, 0.8333, 0.375], ["Ga", 0.5, 0.0, 0.375], ["Ga", 0.6667, 0.3333, 0.375], ["Ga", 0.8333, 0.6667, 0.375], ["Ga", 0.8333, 0.1667, 0.375], ["N", 0.1667, 0.6667, 0.3614], ["N", 0.3333, 1.0, 0.3614], ["N", 0.1667, 0.1667, 0.3614], ["N", 0.3333, 0.5, 0.3614], ["N", 0.5, 0.8333, 0.3614], ["N", 0.5, 0.3333, 0.3614], ["N", 0.6667, 0.6667, 0.3614], ["N", 0.8333, 1.0, 0.3614], ["N", 0.6667, 0.1667, 0.3614], ["N", 0.8333, 0.5, 0.3614], ["N", 0.0, 0.8333, 0.3614], ["N", 1.0, 0.3333, 0.3614], ["H", 0.3333, 1.0, 0.3398], ["H", 0.1667, 0.1667, 0.3398], ["H", 0.3333, 0.5, 0.3398], ["H", 0.5, 0.8333, 0.3398], ["H", 0.6667, 0.6667, 0.3398], ["H", 0.6667, 0.1667, 0.3398], ["H", 0.8333, 0.5, 0.3398], ["H", 0.0, 0.8333, 0.3398], ["H", 1.0, 0.3333, 0.3398], ["Ga", 0.9999, 0.5021, 0.9992], ["Ga", 0.1717, 0.8341, 0.9976], ["Ga", 0.0034, 0.9989, 0.0003], ["Ga", 0.1683, 0.3307, 0.0005], ["Ga", 0.3317, 0.6664, 0.9984], ["Ga", 0.3436, 0.1699, 0.0017], ["Ga", 0.501, 0.498, 1.0], ["Ga", 0.6703, 0.8356, 0.0066], ["Ga", 0.5051, 0.0044, 0.0009], ["Ga", 0.6741, 0.3368, 0.9993], ["Ga", 0.8328, 0.6615, 0.9987], ["Ga", 0.8385, 0.1686, 0.9999], ["N", 0.1688, 0.6698, 0.0132], ["N", 0.3354, 0.9991, 0.0138], ["N", 0.1721, 0.1653, 0.0139], ["N", 0.3343, 0.5014, 0.0128], ["N", 0.5016, 0.8344, 0.0131], ["N", 0.5084, 0.3371, 0.0147], ["N", 0.6679, 0.667, 0.0134], ["N", 0.8385, 0.9992, 0.0149], ["N", 0.6715, 0.1683, 0.0136], ["N", 0.8337, 0.5001, 0.0146], ["N", 0.0023, 0.8301, 0.0117], ["N", 0.0054, 0.3366, 0.0136], ["Ga", 0.1662, 0.6671, 0.0544], ["Ga", 0.3325, 0.9993, 0.0551], ["Ga", 0.1676, 0.1669, 0.0552], ["Ga", 0.333, 0.5003, 0.0545], ["Ga", 0.4983, 0.8332, 0.0555], ["Ga", 0.5019, 0.334, 0.0554], ["Ga", 0.667, 0.6649, 0.0555], ["Ga", 0.8355, 0.0016, 0.0561], ["Ga", 0.6676, 0.1678, 0.0549], ["Ga", 0.8332, 0.4994, 0.0551], ["Ga", 0.0006, 0.8322, 0.0541], ["Ga", 0.0011, 0.3347, 0.0548], ["N", 0.0, 0.5, 0.0687], ["N", 0.1667, 0.8333, 0.0687], ["N", 0.0, 0.0, 0.0687], ["N", 0.1667, 0.3333, 0.0687], ["N", 0.3333, 0.6667, 0.0687], ["N", 0.3333, 0.1667, 0.0687], ["N", 0.5, 0.5, 0.0687], ["N", 0.6667, 0.8333, 0.0687], ["N", 0.5, 0.0, 0.0687], ["N", 0.6667, 0.3333, 0.0687], ["N", 0.8333, 0.6667, 0.0687], ["N", 0.8333, 0.1667, 0.0687], ["Ga", 0.0, 0.5, 0.1103], ["Ga", 0.1667, 0.8333, 0.1103], ["Ga", 0.0, 0.0, 0.1103], ["Ga", 0.1667, 0.3333, 0.1103], ["Ga", 0.3333, 0.6667, 0.1103], ["Ga", 0.3333, 0.1667, 0.1103], ["Ga", 0.5, 0.5, 0.1103], ["Ga", 0.6667, 0.8333, 0.1103], ["Ga", 0.5, 0.0, 0.1103], ["Ga", 0.6667, 0.3333, 0.1103], ["Ga", 0.8333, 0.6667, 0.1103], ["Ga", 0.8333, 0.1667, 0.1103], ["N", 0.1667, 0.6667, 0.1238], ["N", 0.3333, 1.0, 0.1238], ["N", 0.1667, 0.1667, 0.1238], ["N", 0.3333, 0.5, 0.1238], ["N", 0.5, 0.8333, 0.1238], ["N", 0.5, 0.3333, 0.1238], ["N", 0.6667, 0.6667, 0.1238], ["N", 0.8333, 1.0, 0.1238], ["N", 0.6667, 0.1667, 0.1238], ["N", 0.8333, 0.5, 0.1238], ["N", 0.0, 0.8333, 0.1238], ["N", 1.0, 0.3333, 0.1238], ["Ga", 0.1667, 0.6667, 0.1654], ["Ga", 0.3333, 1.0, 0.1654], ["Ga", 0.1667, 0.1667, 0.1654], ["Ga", 0.3333, 0.5, 0.1654], ["Ga", 0.5, 0.8333, 0.1654], ["Ga", 0.5, 0.3333, 0.1654], ["Ga", 0.6667, 0.6667, 0.1654], ["Ga", 0.8333, 1.0, 0.1654], ["Ga", 0.6667, 0.1667, 0.1654], ["Ga", 0.8333, 0.5, 0.1654], ["Ga", 0.0, 0.8333, 0.1654], ["Ga", 1.0, 0.3333, 0.1654], ["N", 0.0, 0.5, 0.179], ["N", 0.1667, 0.8333, 0.179], ["N", 0.0, 0.0, 0.179], ["N", 0.1667, 0.3333, 0.179], ["N", 0.3333, 0.6667, 0.179], ["N", 0.3333, 0.1667, 0.179], ["N", 0.5, 0.5, 0.179], ["N", 0.6667, 0.8333, 0.179], ["N", 0.5, 0.0, 0.179], ["N", 0.6667, 0.3333, 0.179], ["N", 0.8333, 0.6667, 0.179], ["N", 0.8333, 0.1667, 0.179], ["Ga", 0.0, 0.5, 0.2205], ["Ga", 0.1667, 0.8333, 0.2205], ["Ga", 0.0, 0.0, 0.2205], ["Ga", 0.1667, 0.3333, 0.2205], ["Ga", 0.3333, 0.6667, 0.2205], ["Ga", 0.3333, 0.1667, 0.2205], ["Ga", 0.5, 0.5, 0.2205], ["Ga", 0.6667, 0.8333, 0.2205], ["Ga", 0.5, 0.0, 0.2205], ["Ga", 0.6667, 0.3333, 0.2205], ["Ga", 0.8333, 0.6667, 0.2205], ["Ga", 0.8333, 0.1667, 0.2205], ["N", 0.1667, 0.6667, 0.2341], ["N", 0.3333, 1.0, 0.2341], ["N", 0.1667, 0.1667, 0.2341], ["N", 0.3333, 0.5, 0.2341], ["N", 0.5, 0.8333, 0.2341], ["N", 0.5, 0.3333, 0.2341], ["N", 0.6667, 0.6667, 0.2341], ["N", 0.8333, 1.0, 0.2341], ["N", 0.6667, 0.1667, 0.2341], ["N", 0.8333, 0.5, 0.2341], ["N", 0.0, 0.8333, 0.2341], ["N", 1.0, 0.3333, 0.2341], ["H", 0.3333, 1.0, 0.2557], ["H", 0.1667, 0.1667, 0.2557], ["H", 0.3333, 0.5, 0.2557], ["H", 0.5, 0.8333, 0.2557], ["H", 0.6667, 0.6667, 0.2557], ["H", 0.6667, 0.1667, 0.2557], ["H", 0.8333, 0.5, 0.2557], ["H", 0.0, 0.8333, 0.2557], ["H", 1.0, 0.3333, 0.2557], ["Al", 0.5277, 0.1783, 0.946], ["O", 0.4547, 0.8695, 0.6826], ["O", 0.7738, 0.5928, 0.8177], ["O", 0.861, 0.1441, 0.9638], ["Al", 0.9732, 0.1669, 0.7606], ["Al", 0.6387, 0.5966, 0.9396], ["Al", 0.4912, 0.0048, 0.8878], ["O", 0.4822, 0.4676, 0.6358], ["O", 0.0466, 0.8899, 0.8553], ["Al", 0.4003, 0.3202, 0.6568], ["O", 0.9839, 0.4692, 0.6332], ["O", 0.2132, 0.8498, 0.8198], ["O", 0.0437, 0.9902, 0.7278], ["O", 0.6067, 0.9034, 0.8059], ["O", 0.1428, 0.4066, 0.8261], ["Sr", 0.4511, 0.0529, 0.7174], ["O", 0.7734, 0.4416, 0.861], ["Al", 0.3604, 0.3953, 0.8789], ["Al", 0.8322, 0.9959, 0.6541], ["Al", 0.1885, 0.3017, 0.7999], ["O", 0.1734, 0.2974, 0.9611], ["O", 0.6841, 0.6231, 0.7711], ["O", 0.5048, 0.2814, 0.6821], ["O", 0.2042, 0.8711, 0.9569], ["O", 0.2865, 0.9439, 0.8805], ["O", 0.3693, 0.44, 0.7939], ["O", 0.5721, 0.7921, 0.8659], ["O", 0.493, 0.0132, 0.9612], ["O", 0.6978, 0.3446, 0.6369], ["Al", 0.1074, 0.9445, 0.9385], ["O", 0.6906, 0.0331, 0.8958], ["O", 0.3343, 0.1677, 0.6341], ["O", 0.9188, 0.923, 0.6309], ["O", 0.1289, 0.6285, 0.7784], ["Al", 0.3157, 0.1091, 0.8935], ["O", 0.1631, 0.359, 0.6352], ["O", 0.9109, 0.4146, 0.7413], ["O", 0.7372, 0.835, 0.7349], ["O", 0.026, 0.3153, 0.7823], ["Sr", 0.16, 0.4787, 0.9235], ["Al", 0.9271, 0.8564, 0.8834], ["O", 0.9968, 0.2126, 0.9131], ["O", 0.2453, 0.9659, 0.7679], ["O", 0.9184, 0.008, 0.873], ["O", 0.5681, 0.9445, 0.7363], ["Al", 0.1458, 0.7956, 0.7846], ["O", 0.8135, 0.4869, 0.6819], ["O", 0.0176, 0.0074, 0.9609], ["O", 0.1015, 0.6195, 0.8606], ["O", 0.5039, 0.9971, 0.851], ["Al", 0.8358, 0.7309, 0.7936], ["O", 0.396, 0.2044, 0.9633], ["O", 0.7337, 0.9437, 0.6867], ["O", 0.8962, 0.124, 0.8287], ["Al", 0.0058, 0.3293, 0.6498], ["O", 0.4898, 0.4827, 0.9614], ["O", 0.3231, 0.3495, 0.6865], ["O", 0.7906, 0.6212, 0.9611], ["O", 0.4857, 0.1392, 0.9095], ["O", 0.3252, 0.6953, 0.9604], ["Al", 0.3054, 0.0055, 0.6484], ["O", 0.5386, 0.4991, 0.8684], ["Sr", 0.3612, 0.1138, 0.8198], ["Al", 0.8557, 0.5039, 0.6467], ["O", 0.1495, 0.8707, 0.632], ["Al", 0.3285, 0.3016, 0.9447], ["Al", 0.8733, 0.9893, 0.7123], ["Al", 0.221, 0.5582, 0.8469], ["O", 0.8791, 0.3943, 0.8091], ["Al", 0.9776, 0.8144, 0.6465], ["O", 0.9152, 0.1603, 0.7262], ["O", 0.2229, 0.1105, 0.9235], ["O", 0.3632, 0.6969, 0.6344], ["Al", 0.6976, 0.5206, 0.8816], ["Al", 0.4347, 0.3405, 0.712], ["O", 0.576, 0.49, 0.7257], ["Al", 0.6736, 0.3168, 0.6764], ["Al", 0.0885, 0.9765, 0.6926], ["O", 0.982, 0.0436, 0.6793], ["O", 0.6566, 0.8951, 0.6337], ["O", 0.5679, 0.6371, 0.8193], ["Al", 0.9582, 0.3034, 0.826], ["O", 0.7738, 0.7036, 0.8731], ["O", 0.6844, 0.322, 0.9592], ["O", 0.9786, 0.7995, 0.6827], ["Al", 0.9944, 0.4587, 0.7745], ["Al", 0.5986, 0.8463, 0.9034], ["O", 0.3507, 0.1978, 0.7344], ["O", 0.3369, 0.2301, 0.8686], ["Al", 0.0021, 0.1546, 0.9466], ["Al", 0.7501, 0.4285, 0.8229], ["Al", 0.1605, 0.8191, 0.8547], ["O", 0.356, 0.3975, 0.9153], ["O", 0.8732, 0.1625, 0.6363], ["Al", 0.5711, 0.8518, 0.7054], ["O", 0.4934, 0.6711, 0.7097], ["Al", 0.5813, 0.5024, 0.7993], ["Al", 0.1944, 0.0766, 0.751], ["O", 0.4473, 0.9881, 0.6334], ["O", 0.9235, 0.3058, 0.8648], ["Al", 0.3588, 0.8523, 0.9452], ["O", 0.9786, 0.5103, 0.9621], ["O", 0.9904, 0.8331, 0.9145], ["O", 0.6876, 0.4946, 0.9177], ["O", 0.9277, 0.4878, 0.9103], ["Al", 0.4268, 0.6237, 0.7982], ["O", 0.4399, 0.8565, 0.9119], ["O", 0.2553, 0.0097, 0.6829], ["O", 0.7106, 0.2166, 0.6988], ["Al", 0.5848, 0.6453, 0.7385], ["Al", 0.7863, 0.984, 0.8085], ["Al", 0.8845, 0.2974, 0.7123], ["O", 0.976, 0.756, 0.7743], ["Al", 0.8326, 0.4903, 0.9409], ["Al", 0.5039, 0.8539, 0.8367], ["O", 0.1567, 0.1571, 0.8228], ["Al", 0.8752, 0.1397, 0.8853], ["O", 0.8127, 0.0291, 0.7733], ["O", 0.0115, 0.3698, 0.6851], ["Sr", 0.8562, 0.6187, 0.726], ["Al", 0.4886, 0.8609, 0.6474], ["Al", 0.0062, 0.0206, 0.8381], ["O", 0.1349, 0.1783, 0.7691], ["Sr", 0.2967, 0.5447, 0.6776], ["Al", 0.9347, 0.4669, 0.8749], ["O", 0.6354, 0.742, 0.9252], ["O", 0.5775, 0.3448, 0.8093], ["O", 0.8696, 0.6524, 0.6307], ["O", 0.2809, 0.5006, 0.8747], ["O", 0.3581, 0.6884, 0.8255], ["O", 0.5048, 0.7061, 0.7664], ["Al", 0.6198, 0.6704, 0.8543], ["O", 0.8655, 0.8826, 0.8148], ["Al", 0.64, 0.8889, 0.7616]]}, "definitions": "The barrier for holes is the channel's valence edge less the insulator's, and that for electrons is the insulator's conduction edge less the channel's. By our own rule, the glass's valence edge passes over one filled level for every 20 anions, which in oxides usually puts it 0.2 to 0.7 eV under the highest, and with nitrogen can put it further. Its conduction edge passes over up to as many empty levels that are spread over fewer than ten atoms.", "run_times": ["r²SCAN and HSE06 on the channel's crystal (4 atoms): 11 s on 16 vCPUs (Intel Xeon).", "melt, quench and vibrations of the glass with PET-MAD, 6 runs (120 atoms): 1,367 to 4,129 s each on 4 vCPUs (AMD EPYC, Intel Xeon).", "r²SCAN relaxation of the glass in the DFT code, 6 runs (120 atoms): 89 to 369 s each on 16 vCPUs (AMD EPYC, Intel Xeon).", "levels of the glass in the DFT code, once with HSE06 and twice with dielectric-dependent PBE0, 6 runs (120 atoms): 145 to 418 s each on 16 vCPUs (AMD EPYC, Intel Xeon).", "melt and quench of the insulator on the channel with PET-MAD, 10 runs (302 atoms): 867 to 3,947 s each on 16 vCPUs (AMD EPYC, Intel Xeon).", "r²SCAN relaxation of the stack in the DFT code, 10 runs (392 atoms): 369 to 1,184 s each on 16 vCPUs (Intel Xeon)."]}